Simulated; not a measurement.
{"formula": "Ba3Sn2O7", "space_group": "I4/mmm", "property": "point defect", "of": {"defect": "Sn on Ba's site", "site": ["Ba", "4e", 0, 0, 0.1853]}, "method": {"name": "DD-RSH-CAM supercell at one k-point, with the atoms held where r²SCAN left them after a search in PBEsol, and corrected for its size", "program": "VASP 6.6.1, with our DFT code for the band gap and the permittivities, and pydefect 0.10.1 for the correction"}, "notes": ["VASP then ran DD-RSH-CAM on three of the defect's structures and on the perfect cell, with the atoms held. Those are the states that were stable in r²SCAN or might become so, and the hybrid hasn't tested any other charge. The valence-band top is the perfect cell's highest level, moved by r²SCAN's step from its k-point to the true top, and the gap of 4.8 eV is DD-RSH-CAM's by our DFT code. These values leave out spin–orbit coupling, which hardly changes the ground state's gap. DD-RSH-CAM's share of exact exchange falls from 100% at short range to 24% at long range, which is the inverse of the crystal's electronic permittivity, and is half way between at 0.3 Å.", "Only the nearest neighbours are listed, so longer bonds may be left out.", "In our tests on nine oxides of Zn, Cd or main-group metals, DD-RSH-CAM's gap was always wider than the measured one, by 0.7 eV on average. So this gap may be too wide, and levels may lie nearer one edge or both than is given.", "The remaining notes are on the crystal's structure and ground state.", "The gap in r²SCAN is typically 20 to 30% too narrow, by our tests."], "caution": "Some of these results are doubtful; see the notes after them.", "values": {"host_band_gap_eV": 4.84, "stable_charges": [2, 0], "further_charges_may_be_stable": true, "transition_levels": [{"charges": "+2/0", "above_valence_band_eV": 2.87, "below_conduction_band_eV": 1.97}]}, "structure": {"cell": {"a": 4.148, "c": 21.564}, "sites": [["Ba", "2a", 0, 0, 0], ["Ba", "4e", 0, 0, 0.1853], ["Sn", "4e", 0, 0, 0.4038], ["O", "2b", 0, 0, 0.5], ["O", "4e", 0, 0, 0.3084], ["O", "8g", 0, 0.5, 0.0952]], "relaxed_in": "r²SCAN", "starting_structure": "a calculated one from the Open Quantum Materials Database"}, "ground_state": {"method": "r²SCAN", "program": "our DFT code", "energy_above_hull_meV_per_atom": 0, "magnetic_order": "none"}, "notes_on_the_results": {"notes": ["Charges from +2 to 0 were calculated, in a supercell of 108 atoms whose images lie 12.4 Å apart. There, at one mean-value k-point, away from Γ, VASP relaxed 14 defect structures with PBEsol, and then, with r²SCAN, the best at each charge that the defect held. A relaxation stops, often at its first step in the second functional, once it is predicted to gain under 4 meV more in the first or 8 meV in the second, and that gain is counted. One that runs out of steps may have up to 50 meV left. The size correction (after Kumagai and Oba) uses a static permittivity of 14.0 to 18.8 by axis. Of two sites it is on the one that is lowest at a charge of +2, by 0.70 eV in PBEsol. Its other charges were started only there, and on another site its levels may differ.", "As the Fermi level rises through the gap, the defect's charge goes from +2 to 0. (+2/0) lies 2.87 eV above the valence-band top and 1.97 eV below the conduction-band bottom. It takes more than one electron at once (negative U), and there the charge +1 lies 0.57 eV higher. No negative state was found to be stable in the gap.", "Counting from the valence-band top, the study from r²SCAN's energies, in HSE06's gap of 3.5 eV, has (+2/0) at 2.02 eV. That puts (+2/0) 1.52 eV below HSE06's conduction-band bottom.", "At a charge of +2, it has 6 O at 1.97 to 2.26 Å, where Ba had 9 O at 2.65 to 2.94 Å (of which 3 O are now 3.42 to 3.68 Å away), and lies 0.7 Å off the site, and one O atom has moved 1.0 Å towards the defect's site. At a charge of 0, it has 4 O at 2.35 Å, where Ba had 9 O at 2.65 to 2.94 Å (of which 5 O are now 3.15 to 3.21 Å away), and lies 0.5 Å off the site.", "At a charge of +2, DD-RSH-CAM leaves a force of 0.9 eV/Å, net of any in the perfect cell, on an atom, so that state might gain up to some tenths of an eV by relaxing.", "No run was made at a negative charge, since the search stops where PBEsol shows no level of the defect's own for more electrons, so such a state isn't ruled out."], "on_the_method": {"known_error": "This sort of defect wasn't checked systematically, but donors' levels deeper than 0.1 eV were 0.4 eV from measured ones on average, and anion vacancies' 0.2 eV."}}, "run_times": {"this_property": ["Our DFT code, r²SCAN DFPT permittivity and Born charges with their ground state (12 atoms, 100 k-points, further k-points of its own for the field's response): 11 s on 16 vCPUs (AMD EPYC).", "Our DFT code, RPA@r²SCAN dielectric matrix at one q-point with its ground state (12 atoms, 9 k-points, 774 empty bands, 150 eV screening cutoff): 14 s on 16 vCPUs (AMD EPYC).", "Our DFT code, DD-RSH-CAM single point (12 atoms, 64 k-points): 15 min on 16 vCPUs (Intel Xeon).", "Our DFT code, DD-RSH-CAM's screened stand-in single point with band energies (12 atoms, 64 k-points, bands at 1 k-point): 15 min on 16 vCPUs (Intel Xeon).", "Our DFT code, r²SCAN single point (12 atoms, 64 k-points): 6 s on 4 vCPUs (Intel Xeon 6975P-C).", "Our DFT code, HSE06 single point with band energies (12 atoms, 64 k-points, bands at 1 k-point): 16 min on 16 vCPUs (Intel Xeon).", "Our DFT code, r²SCAN single point with band energies (12 atoms, 147 k-points, bands at 4 k-points): 6 s on 4 vCPUs (AMD EPYC).", "Our DFT code, r²SCAN DFPT Γ-point phonons, permittivity and Born charges with their ground state (12 atoms, 100 k-points, further k-points of its own for the field's response): 27 s on 16 vCPUs (AMD EPYC).", "pydefect, finite-size charge corrections, 12 runs: 2 to 3 s each on 4 vCPUs, summing to 27 s.", "Its runs, timed or not, include those on the perfect crystal, and the semilocal search for the defect's structures."]}}